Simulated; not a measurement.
{"film": "Ni", "face": "Ni(111)", "precursor": "Ni(Me-amd)2", "co_reactants": ["H2O2"], "abbreviations": {"HMe-amd": "N,N'-dimethylacetamidine, C4H10N2", "Me-amd": "N,N'-dimethylacetamidinate, C4H9N2"}, "about": "A calculated cycle of thermal atomic layer deposition (ALD), in growth on one face of the film itself, so it says nothing of nucleation on another material. Its values are calculated, and use a measurement only where they say so. The precursor and the process may never have been tried, and volatility wasn't calculated. * marks an adsorbed species, (g) a gas and (s) a solid. Formulas show which atoms are joined, and no multiple bonds.", "caveat": "In rev-vdW-DF2's tests of this slab with Cl, CO and an adatom, a finer k-mesh than the energies' moved an energy of adsorption by up to 0.01 eV (0.8%), a wider cell (where the site was the same) by 0.007 eV (0.4%), and more held layers by 0.01 eV (0.6%), where the percentages are of those energies' mean size. r²SCAN+rVV10 makes the clean slab a stronger magnet than rev-vdW-DF2 does (0.81 μB an atom against 0.65), and can stand apart on it: counted from CH₄ and H₂, it puts a C atom 0.48 eV higher, against at most 0.13 on the pure metals without spin.", "series": ["Thermal ALD on Ni(111) with H2O2, in which the metal's precursor changes", "Thermal ALD on Ni(111) from Ni(Me-amd)2, in which the co-reactant changes", "Thermal ALD from Ni(Me-amd)2 and H2O2, in which the film or its face changes"], "conditions": "Ni(Me-amd)2 at 10 Pa for 2 s, then H2O2 at 100 Pa for 10 s, each followed by 5 s in vacuum.", "method": {"slab": "The slab was cut from the crystal at rev-vdW-DF2's lattice (a = 3.497 Å), and is 6.1 Å thick, with its lowest 50% of atoms held. It's a magnet in rev-vdW-DF2, with up to 0.7 μB on an atom, and the learned potentials that proposed its structures take no spin.", "dft": "Plane-wave PAW DFT in our DFT code. Each adsorbed fragment and each step was calculated alone on a slab about 11 to 14 Å wide. Learned potentials proposed poses and paths, and rev-vdW-DF2 gave the structures and the adsorbates' harmonic vibrations. r²SCAN+rVV10, optB88-vdW and RPBE are single points on those. optB88-vdW is close kin to rev-vdW-DF2, so their agreement shows little. RPBE has no dispersion, and can leave a molecule unbound on those structures, which acts as a false barrier to its landing, so its kinetics means little for bulky precursors.", "network": "The steps were listed by rule: the loss of each ligand, the scissions of small fragments, chosen transfers of H and of ligands, and the ways to volatile products. A step outside that list may be faster. A metal complex or silane that any of our cycles doses is taken only in the pose in which it lands, even where a step makes it on the face. Some have a form that is lower by 0.2 to about 2 eV, so such a step can be far too slow. A larger ligand breaks down only by the one or two routes that a rough search with the learned potential PET-MAD found easiest, and takes H in one order. That choice matters: for one Ru precursor, adding other cycles' carbon fragments cut the growth 7 to 600 times, and the precursor's own deposition thousands of times.", "rates": "Harmonic transition-state theory, on the adsorbates' own modes less a saddle's lowest, with those under 50 cm⁻¹ raised to that, and ideal gases with their full entropy. There's no tunnelling, and equivalent paths count once. Diffusion and a molecule's landing in its adsorbed state are assumed to have no barrier. An atom joins or leaves a solid, with no barrier, as a bare adatom. On a flat face a lone one usually lies well above the solid, so the last ligand may leave more easily at a real step or island. A metal atom can also do so with one of the face's O, as at a kink, and in a further run with one halogen. Either can give etching, which may or may not be real. Where DFT's layers of a compound film's own elements, or of Al or Zn, gather into islands, atoms also pass straight between those and the solids, which can speed etching as well as growth, though a step's values are a lone adatom's. Other atoms first have to leave theirs.", "simulation": "Our own mean-field rate equations, with 15 sites a nm² and nothing fitted to measurements, ran from the clean face for up to 100 cycles. Residues can go on building up for thousands, so even a growth that isn't marked as still changing may later fall, or stop. By-products never return, one with a metal, Si or B but no C or H leaves no faster than its vapour pressure in that functional allows (where it isn't also a reactant, and the calculated solids and 100 Pa of O2 can make it up; RPBE's is often many powers of ten above the others', and can give false etching), and the face keeps its structure. In a cycle, residues stay on top and block the face, and a solid that their chemical potentials favour is only noted. The precursor was also run by itself, on the steps that all its cycles on this face share, and once more with its metal's carbides, nitrides, oxides and phosphides free to grow and one atomic layer of the film within reach. Any carbon of its own can also become graphite, with no barrier, in a third such run, and in no other. In those three its own O, and its N except on a nitride, are crowded as its other fragments are. No other solid has a surface of its own, so the model can miss the growth of an oxide that ends a real window. The cycles ended sooner only where they repeated exactly, or were very slow to integrate. Any others are marked as still changing if their deposit varied by over 5% plus 0.005 atoms a nm² in the last 30, unless they swing. A swing's mean can depend on the time steps. Bare foreign adatoms that are under 1e-20 a site name no solid, unless the face also holds islands of them, or bare carbon chains.", "crowding": "A fragment's binding weakens as in DFT's layers of it, or of one with the same two or more atoms other than H, and steeply beyond the densest, which a small cell can make too sharp for a large ligand. Any other, and NH3, is raised by the layer's spreading pressure times its van der Waals footprint, and if it's volatile by at most its binding. Any attraction in DFT's layers is left out, unless single atoms gather into islands. A gas with a calculated vapour pressure counts as volatile above 1e-4 Pa, a sharp switch that can itself start or stop the growth. Only this cycle's own layers lend their curves, so another cycle on this face may crowd the same fragment differently. A molecule that may lie on top of the layer takes almost no room, so one that evaporates slowly can pile up past a layer. A metal complex's saddle is raised as its reactants are, and any other by the mean of its two sides. There are no hydrogen bonds between unlike species, so NH3 and H2O are hindered too much. In 5678 of our rev-vdW-DF2 calculations of a fragment or a saddle in a layer of another, made after this rule was chosen, the mean rise was 0.52 eV, and 0.80 eV by this rule, whose mean error was 0.50 eV (77% of the rises' mean size). 40% of those layers were of O, CO, Cl or F, and 75% on pure metals. A full layer can jam, since a step's products need their whole size in it, which can give a false lack of growth. Growth can be very sensitive to those sizes: making one residue 7% smaller cut one cycle's a hundredfold, and giving fragments that differ only in H their own sizes, in place of one, moved some onsets by over 200 K, in several functionals alike. The model also assumes that H crowds only H, that bare metal atoms crowd only each other, that a co-reactant's own O, N, halogen, Si, B, Al or Zn species crowd only each other (but for O beside a halide or oxide precursor), and that all the rest crowd each other. In DFT's layers those groups do crowd each other. The assumption stands in for a real layer's defects and for reactions on top of it, so the groups' amounts can add up to more than a real face holds. One further run has a single group. Where a layer was calculated in two cells, and its lone fragment binds more strongly in the wider one than in the narrower, that gain is left out, as is any smaller repulsion."}, "checks_against_measurements": ["This model missed our pass mark against published processes (70% of each outcome right, and temperatures within 50 K, better than guessing their median and 75% in order). So did an earlier version, whose cases guided its changes. It ran at its own doses, on flat faces, and is fitted to no case, but wasn't built blind to any. Growth counted, self-limited or not, at any temperature that the paper tried, unless one foreign solid stayed favoured. The figures are rev-vdW-DF2's. Its new cases are too few for a pass. Of 6 processes that grew the metal, it grew it in 3, but all of those are just old cases with one more dose. In 6 that grew an oxide or a nitride, it grew no metal, but nothing else either. For 7 precursors, its temperatures of decomposition were a mean 219 K from the published ones (42% of the absolute temperature; +162 K with its sign), or 120 K (23%; +40 K) if their carbon can become graphite, against 85 K for guessing their median. Many of the published ones are only upper bounds, and one is disputed. On the old cases, which are no test of the changes, it grew the metal in 19 of the 24 that did (RPBE in 4, and rev-vdW-DF2 in 2 if every adsorbate crowds every other), and wrongly in 3 of the 11 that didn't. It was off by 78 K (16%; +58 K) in 18 lowest reported temperatures of growth, against 47 K for guessing, and by 267 K (50%; +255 K) in 8 of decomposition, or 126 K (24%; +37 K) with graphite, against 86 K. Temperatures outside 50 to 650 °C count as those ends, and without graphite 9 of the 15 precursors didn't decompose below 650 °C. Most of the processes that grew the metal burn the ligands of Ru, Rh or Ir, and none confirms the model's growth from a chloride, or of a silicide or an aluminide.", "The model also missed our pass mark on published processes for Co, Cu, Ni, Pt, W and four nitrides, with no silicide or aluminide among them. They were listed beforehand, but the model was then changed after runs on closely related cycles, and a few weren't calculated. In rev-vdW-DF2 it grew the metal in 13 of 15 that did (7 if every adsorbate crowds every other, and 4 in RPBE), though two of those were only a Cu precursor's own decomposition. The count stayed at 13 until more of nitrogen's steps were added, which made it 14, but that came after these results had been seen, so the gain is no test. It grew the metal in just 2 of 12 more that had been set aside as poorer tests. It grew a conducting nitride in 2 of 10 that did, and only from 450 °C. Of 28 that gave an oxide, another nitride or nothing, it wrongly grew the conductor in 11 (4 with that crowding), and nothing in 14. With O₂ or O₃ as the only co-reactant, all 12 processes of Co, Cu, Ni and W really gave oxides, but it gave the metal in 7. It was off by a mean 122 K (23% of the absolute temperature; +89 K with its sign) in 11 lowest reported temperatures of growth, most of all on the nitrides, against 79 K for guessing their median. In 11 temperatures of decomposition, many only bounds and none on Cu or Ni, it was off by 264 K (51%; +264 K), or 135 K (26%; +84 K) with graphite, against 66 K. Those figures count as 650 °C the 2 that didn't grow below that, and the 7 that didn't decompose (1 with graphite).", "Against the tabulated enthalpies of 26 whole reactions of 12 precursors (halides, carbonyls and RuO₄), for each molecule of precursor, the mean absolute error was 1.57 eV (47% of the mean size) in rev-vdW-DF2, 1.59 (47%) in r²SCAN+rVV10, 1.94 (57%) in optB88-vdW and 1.76 (52%) in RPBE. Every one was too far uphill in every method, so the methods' spread doesn't show this error. VASP repeated three of them in all but RPBE, and was a further 0.05 to 0.36 eV uphill (2% to 13% of the error). In rev-vdW-DF2, 93 differences between them of over 0.3 eV (5.1 on average) were 15% off, and 95% had the right sign. So rev-vdW-DF2 missed our pass mark (0.5 eV and 15%). For 3 that burn two precursors' ligands, the mean absolute error was 5.53 eV (8.9% of the mean size) in rev-vdW-DF2, 4.46 (7.1%) in r²SCAN+rVV10, 5.67 (9.1%) in optB88-vdW and 4.88 (7.8%) in RPBE. So rev-vdW-DF2 missed our pass mark (the same).", "Against 15 barriers of small molecules on Ru, Rh, Ir and NiAl, derived from measurements (three are those of functionals that match molecular beams, one of them RPBE), the mean absolute error was 0.41 eV (46% of the mean size) in rev-vdW-DF2, 0.50 (55%) in r²SCAN+rVV10, 0.35 (39%) in optB88-vdW and 0.16 (18%) in RPBE. On average rev-vdW-DF2 put the 7 from the gas 0.56 eV (77%) too low, the 5 splittings on the surface 0.29 eV (31%) too low and the 3 recombinations 0.28 eV (22%) too high. In rev-vdW-DF2, 29 differences between them of over 0.2 eV (0.87 on average) were 58% off, and 86% had the right sign. So rev-vdW-DF2 missed our pass mark (0.2 eV and 25%, with differences under 50% off and 85% right in sign). RPBE met it. Trends between faces are barely tested. No measured case had a halogen, a precursor or a large ligand, or was on Mo or a silicide.", "Against 9 binding energies of H, O and small molecules on Ru, Rh and Ir, derived from measurements, the mean absolute error was 0.33 eV (29% of the mean size) in rev-vdW-DF2, 0.49 (43%) in r²SCAN+rVV10, 0.33 (29%) in optB88-vdW and 0.29 (25%) in RPBE. In rev-vdW-DF2, all of them were too strong. RPBE's error is mostly that of NH₃ and two alkanes, which it binds too weakly or not at all. In rev-vdW-DF2, 7 differences between them of over 0.2 eV (0.61 on average) were 25% off, and 100% had the right sign. So rev-vdW-DF2 missed our pass mark (0.2 eV and 25%, with differences under 50% off and 85% right in sign). Trends between faces are barely tested. No measured case had a halogen, a precursor or a large ligand, or was on Mo or a compound."], "this_network": {"fragments": 95, "steps": {"with a saddle": 178, "with an estimated top": 2, "dropped, since a fragment of theirs falls apart by itself": 2}, "layers": 17}, "how_steps_are_given": "Each functional's list is the reaction energy and the barrier (electronic, in eV), and log10 of the rate constant per second at 200, 300 and 400 °C. All are for the bare face, and count from reactants that lie apart, so crowding changes them. A rate is the constant times each reactant's coverage, and a landing's is for one site at its dose's pressure. The bonds and the prefactor are rev-vdW-DF2's, and the prefactor goes with the electronic barrier at 300 °C. The lists of fastest steps rank only scissions, chosen transfers and desorption, and not additions or most other reverse steps, which may be faster.", "cycle": {"simulation": "rev-vdW-DF2's at 350 °C", "outcome": "self-limited growth", "its last cycle's balance for each Ni atom, to two figures, without traces but with side reactions, which an endless supply of gas can make huge": "Ni(Me-amd)2(g) + 4.2 H2O2(g) → Ni(s) + 0.086 CH2CO(g) + 2.3 CO2(g) + 4 HCN(g) + 1.5 CO(g) + 8.9 H2(g) + 2.3 H2O(g)", "route": "One closed route along that cycle's net flows, for one unit of Ni. Others run beside it, so its net reaction needn't be the balance.", "net": {"reaction": "Ni(Me-amd)2(g) + 4 H2O2(g) → Ni(s) + 4 CO2(g) + 4 HCN(g) + 11 H2(g)", "electronic energy, and free energy at 200, 300 and 400 °C with each gas at 1 bar, in eV": {"rev-vdW-DF2": [-3.42, -14.41, -16.18, -17.98], "r²SCAN+rVV10": [-2.57, -13.56, -15.33, -17.12], "optB88-vdW": [-3.92, -14.9, -16.68, -18.47], "RPBE": [-5.18, -16.17, -17.94, -19.73]}, "agreement": "The functionals agree on the sign at 300 °C, where they differ by up to 2.61 eV, or 16% of its mean size.", "by_other_methods": {"about": "Enthalpy at 298 K, partly from measurement. The gases and the solid's free atoms are in each method, in Gaussians, with rev-vdW-DF2's vibrations. The atoms condense by their elements' measured enthalpies of sublimation (CRC Handbook, 2000), and a compound forms from its elements in rev-vdW-DF2. It has no spin–orbit coupling, whose lowering of a heavy atom would put deposition further downhill. No rate or simulation uses it. Against the tabulated enthalpies of 12 reductions of gaseous halides and oxides by H₂, the mean absolute error was 0.46 eV (20% of the mean size) in ωB97M-V, 0.55 (23%) in ωB97M(2) and 0.35 (15%) in CCSD(T). So ωB97M-V missed our pass mark (0.5 eV and 15%). On the 26 reactions by which the slabs' methods were checked, the mean absolute error was 0.72 eV (21% of the mean size) in ωB97M-V, 0.85 (25%) in ωB97M(2) and 0.32 (9.4%) in CCSD(T). On the 3 that burn ligands, the mean absolute error was 1.68 eV (2.7% of the mean size) in ωB97M-V, 1.68 (2.7%) in ωB97M(2) and 0.32 (2.1%) in CCSD(T) (on the 1 that gave a value). No scored case had Rh or Ir. The double hybrid ωB97M(2) can break down on Ni and Co complexes: it gives 4.0 eV for Ni(CO)4 → Ni + 4 CO, over twice CCSD(T)'s 1.9. No scored case had Co.", "enthalpy_at_25_°C_eV": {"CCSD(T)": -6.37, "ωB97M-V": -6.1, "ωB97M(2)": -5.93}}}, "doses": [{"dose": "Ni(Me-amd)2", "sum": "Ni(Me-amd)2(g) → Ni(s) + 4 HCN(g) + 7 H2(g) + 2 C2*", "steps": [{"step": "Ni(Me-amd)2(g) → Ni(Me-amd)2*", "rev-vdW-DF2": [-3.37, 0.0, 3.7, 3.7, 3.7], "r²SCAN+rVV10": [-3.81, 0.0, 3.7, 3.7, 3.7], "optB88-vdW": [-3.37, 0.0, 3.7, 3.7, 3.7], "RPBE": [0.29, 0.29, -11.0, -10.4, -9.9]}, {"step": "Ni(Me-amd)2* → Ni(CH3NC(CH3)NCH2)(Me-amd)* + H*", "rev-vdW-DF2": [-0.22, 0.6, 8.1, 9.0, 9.6], "r²SCAN+rVV10": [-0.15, 0.65, 7.5, 8.5, 9.2], "optB88-vdW": [-0.14, 0.7, 7.0, 8.1, 8.9], "RPBE": [-0.05, 0.75, 6.5, 7.7, 8.5], "bonds_at_the_saddle": "C–H 1.52 Å", "log10_prefactor": 14.3}, {"step": "Ni(CH3NC(CH3)NCH2)(Me-amd)* → Ni(Me-amd)* + CH3NC(CH3)NCH2*", "note": "Its top is the highest of several saddles.", "rev-vdW-DF2": [0.31, 0.99, 4.6, 6.4, 7.7], "r²SCAN+rVV10": [0.08, 0.76, 7.0, 8.5, 9.5], "optB88-vdW": [0.18, 0.97, 4.9, 6.7, 7.9], "RPBE": [-0.65, 0.55, 9.3, 10.3, 11.1], "bonds_at_the_saddle": "Ni–N 2.63 Å", "log10_prefactor": 15.2}, {"step": "CH3NC(CH3)NCH2* → CH3NC(CH3)NCH* + H*", "times": "2", "rev-vdW-DF2": [-0.09, 0.57, 8.6, 9.4, 10.0], "r²SCAN+rVV10": [-0.03, 0.6, 8.2, 9.1, 9.8], "optB88-vdW": [0.01, 0.68, 7.4, 8.5, 9.2], "RPBE": [0.04, 0.68, 7.4, 8.5, 9.2], "bonds_at_the_saddle": "C–H 1.62 Å", "log10_prefactor": 14.4}, {"step": "CH3NC(CH3)NCH* → CH3NC(CH3)NC* + H*", "times": "2", "rev-vdW-DF2": [-0.38, 0.49, 9.2, 9.9, 10.4], "r²SCAN+rVV10": [-0.22, 0.64, 7.6, 8.6, 9.3], "optB88-vdW": [-0.38, 0.5, 9.0, 9.8, 10.3], "RPBE": [-0.53, 0.31, 11.1, 11.5, 11.7], "bonds_at_the_saddle": "C–H 1.45 Å", "log10_prefactor": 14.2}, {"step": "CH3NC(CH3)NC* → CH2NC(CH3)NC* + H*", "times": "2", "rev-vdW-DF2": [0.06, 0.78, 5.8, 6.9, 7.8], "r²SCAN+rVV10": [0.16, 0.83, 5.2, 6.5, 7.4], "optB88-vdW": [0.13, 0.89, 4.6, 6.0, 6.9], "RPBE": [0.33, 1.03, 3.2, 4.8, 5.9], "bonds_at_the_saddle": "C–H 1.54 Å", "log10_prefactor": 13.8}, {"step": "CH2NC(CH3)NC* → CHNC(CH3)NC* + H*", "times": "2", "rev-vdW-DF2": [-0.18, 0.5, 9.0, 9.7, 10.2], "r²SCAN+rVV10": [-0.24, 0.44, 9.7, 10.3, 10.7], "optB88-vdW": [-0.07, 0.62, 7.7, 8.7, 9.4], "RPBE": [-0.06, 0.67, 7.2, 8.3, 9.0], "bonds_at_the_saddle": "C–H 1.64 Å", "log10_prefactor": 14.1}, {"step": "CHNC(CH3)NC* → CNC(CH3)NC* + H*", "times": "2", "rev-vdW-DF2": [-0.72, 0.18, 13.0, 13.1, 13.1], "r²SCAN+rVV10": [-0.7, 0.17, 13.0, 13.1, 13.1], "optB88-vdW": [-0.7, 0.22, 12.5, 12.8, 12.9], "RPBE": [-0.85, 0.03, 13.0, 13.1, 13.1], "bonds_at_the_saddle": "C–H 1.44 Å", "log10_prefactor": 14.6}, {"step": "2 H* → H2*, with no saddle by assumption", "times": "7", "note": "Many starts of H2* fell apart as they relaxed on the learned potential PET-MAD, so the simulation lets it split and rejoin with no saddle, beside any path that has one. DFT didn't test that.", "reaction_energy_eV": {"rev-vdW-DF2": 0.82, "r²SCAN+rVV10": 0.85, "optB88-vdW": 0.79, "RPBE": 0.76}}, {"step": "H2* → H2(g)", "times": "7", "rev-vdW-DF2": [0.26, 0.26, 11.8, 12.2, 12.4], "r²SCAN+rVV10": [0.35, 0.35, 10.9, 11.4, 11.7], "optB88-vdW": [0.2, 0.2, 12.5, 12.7, 12.9], "RPBE": [0.0, 0.0, 13.0, 13.1, 13.1], "log10_prefactor": 14.4}, {"step": "NiO(Me-amd)* → NiO* + Me-amd*", "rev-vdW-DF2": [0.6, 0.78, 5.1, 6.6, 7.6], "r²SCAN+rVV10": [0.51, 0.69, 6.1, 7.4, 8.3], "optB88-vdW": [0.59, 0.75, 5.4, 6.9, 7.9], "RPBE": [0.33, 0.61, 6.9, 8.1, 8.9], "bonds_at_the_saddle": "Ni–N 2.79 Å", "log10_prefactor": 13.5}, {"step": "Me-amd* → CH3NC(CH3)NCH2* + H*", "rev-vdW-DF2": [-0.19, 0.55, 8.7, 9.5, 10.1], "r²SCAN+rVV10": [-0.1, 0.64, 7.8, 8.7, 9.4], "optB88-vdW": [-0.12, 0.65, 7.6, 8.6, 9.3], "RPBE": [-0.04, 0.69, 7.3, 8.3, 9.1], "bonds_at_the_saddle": "C–H 1.52 Å", "log10_prefactor": 14.4}, {"step": "NiO* → Ni(s) + O*, as at a kink, with no saddle by assumption", "reaction_energy_eV": {"rev-vdW-DF2": -1.32, "r²SCAN+rVV10": -1.31, "optB88-vdW": -1.27, "RPBE": -1.27}}, {"step": "Ni(Me-amd)* + O* → NiO(Me-amd)*", "rev-vdW-DF2": [-0.26, 0.13, 11.5, 11.7, 11.9], "r²SCAN+rVV10": [-0.29, 0.13, 11.4, 11.6, 11.8], "optB88-vdW": [-0.22, 0.11, 11.6, 11.8, 12.0], "RPBE": [0.07, 0.14, 11.3, 11.5, 11.7], "bonds_at_the_saddle": "Ni–O 2.39 Å", "log10_prefactor": 12.8}, {"step": "CNC(CH3)NC* + O* → CNC(CH2)NC* + OH*", "times": "2", "rev-vdW-DF2": [0.86, 1.38, -1.0, 1.3, 2.9], "r²SCAN+rVV10": [0.67, 1.25, 0.3, 2.4, 3.9], "optB88-vdW": [0.84, 1.4, -1.2, 1.1, 2.8], "RPBE": [0.94, 1.68, -4.2, -1.4, 0.7], "bonds_at_the_saddle": "C–H 1.49 Å, H–O 1.20 Å", "log10_prefactor": 13.4}, {"step": "CNC(CH2)NC* → CH2CNC* + CN*", "times": "2", "rev-vdW-DF2": [0.76, 1.44, -1.5, 1.1, 2.8], "r²SCAN+rVV10": [0.4, 1.38, -0.8, 1.6, 3.3], "optB88-vdW": [0.84, 1.5, -2.1, 0.6, 2.4], "RPBE": [1.3, 1.95, -6.9, -3.4, -0.9], "bonds_at_the_saddle": "C–N 1.92 Å", "log10_prefactor": 13.8}, {"step": "CH2CNC* → CH2C* + CN*", "times": "2", "rev-vdW-DF2": [-0.59, 0.42, 9.3, 10.0, 10.6], "r²SCAN+rVV10": [-0.79, 0.41, 9.4, 10.2, 10.7], "optB88-vdW": [-0.61, 0.4, 9.5, 10.2, 10.7], "RPBE": [-0.59, 0.4, 9.5, 10.3, 10.8], "bonds_at_the_saddle": "N–C 1.84 Å", "log10_prefactor": 13.7}, {"step": "CH2C* → CHC* + H*", "times": "2", "rev-vdW-DF2": [-0.03, 0.84, 5.4, 6.7, 7.6], "r²SCAN+rVV10": [-0.11, 0.75, 6.3, 7.5, 8.3], "optB88-vdW": [0.08, 0.96, 4.1, 5.6, 6.7], "RPBE": [0.16, 1.01, 3.6, 5.2, 6.4], "bonds_at_the_saddle": "C–H 1.34 Å", "log10_prefactor": 14.1}, {"step": "CHC* → C2* + H*", "times": "2", "rev-vdW-DF2": [0.51, 1.3, 1.0, 3.1, 4.7], "r²SCAN+rVV10": [0.42, 1.28, 1.2, 3.3, 4.8], "optB88-vdW": [0.53, 1.35, 0.4, 2.6, 4.2], "RPBE": [0.57, 1.35, 0.4, 2.7, 4.3], "bonds_at_the_saddle": "C–H 1.46 Å", "log10_prefactor": 14.5}, {"step": "OH* → H* + O*", "times": "2", "rev-vdW-DF2": [-0.22, 1.03, 4.0, 5.6, 6.8], "r²SCAN+rVV10": [-0.03, 1.27, 1.5, 3.6, 5.0], "optB88-vdW": [-0.19, 1.09, 3.4, 5.1, 6.3], "RPBE": [-0.18, 1.05, 3.9, 5.5, 6.7], "bonds_at_the_saddle": "O–H 1.32 Å", "log10_prefactor": 14.7}, {"step": "CN* + H* → HCN*", "times": "4", "rev-vdW-DF2": [-0.07, 1.0, 3.3, 5.2, 6.5], "r²SCAN+rVV10": [0.06, 1.1, 2.3, 4.3, 5.7], "optB88-vdW": [-0.07, 1.02, 3.1, 5.0, 6.3], "RPBE": [-0.09, 1.0, 3.3, 5.2, 6.5], "bonds_at_the_saddle": "C–H 1.66 Å", "log10_prefactor": 13.9}, {"step": "HCN* → HCN(g)", "times": "4", "rev-vdW-DF2": [1.7, 1.7, -0.9, 2.2, 4.3], "r²SCAN+rVV10": [1.92, 1.92, -3.2, 0.3, 2.7], "optB88-vdW": [1.55, 1.55, 0.7, 3.5, 5.4], "RPBE": [0.83, 0.83, 8.3, 9.8, 10.8], "log10_prefactor": 17.1}]}, {"dose": "H2O2", "sum": "4 H2O2(g) + 2 C2* → 4 CO2(g) + 4 H2(g)", "steps": [{"step": "H2O2(g) → H2O2*", "times": "4", "rev-vdW-DF2": [-0.56, 0.0, 5.1, 5.1, 5.1], "r²SCAN+rVV10": [-0.72, 0.0, 5.1, 5.1, 5.1], "optB88-vdW": [-0.6, 0.0, 5.1, 5.1, 5.1], "RPBE": [-0.04, 0.0, 2.8, 2.9, 3.0]}, {"step": "H2O2* → 2 OH*", "times": "4", "rev-vdW-DF2": [-3.62, 0.05, 12.5, 12.6, 12.7], "r²SCAN+rVV10": [-4.35, 0.05, 12.4, 12.5, 12.6], "optB88-vdW": [-3.63, 0.04, 12.6, 12.6, 12.7], "RPBE": [-3.12, 0.09, 12.1, 12.2, 12.4], "bonds_at_the_saddle": "O–O 1.54 Å", "log10_prefactor": 13.0}, {"step": "C2* + OH* → CHC* + O*", "times": "2", "rev-vdW-DF2": [-0.73, 0.87, 5.1, 6.5, 7.5], "r²SCAN+rVV10": [-0.46, 0.95, 4.2, 5.7, 6.8], "optB88-vdW": [-0.72, 0.9, 4.8, 6.2, 7.3], "RPBE": [-0.75, 0.86, 5.2, 6.6, 7.6], "bonds_at_the_saddle": "C–H 1.45 Å, H–O 1.21 Å", "log10_prefactor": 14.1}, {"step": "OH* → H* + O*", "times": "6", "values": "as above"}, {"step": "CHC* + H* → C2H2*", "times": "2", "rev-vdW-DF2": [-0.31, 0.82, 5.1, 6.6, 7.7], "r²SCAN+rVV10": [-0.29, 0.84, 4.9, 6.5, 7.6], "optB88-vdW": [-0.34, 0.83, 4.9, 6.5, 7.6], "RPBE": [-0.39, 0.85, 4.8, 6.3, 7.5], "bonds_at_the_saddle": "C–H 1.77 Å", "log10_prefactor": 13.8}, {"step": "C2H2* → 2 CH*", "times": "2", "rev-vdW-DF2": [0.32, 1.07, 2.0, 4.0, 5.3], "r²SCAN+rVV10": [0.52, 1.18, 0.8, 2.9, 4.4], "optB88-vdW": [0.28, 1.07, 2.0, 4.0, 5.3], "RPBE": [0.31, 1.09, 1.8, 3.8, 5.2], "bonds_at_the_saddle": "C–C 1.90 Å", "log10_prefactor": 13.3}, {"step": "CH* + O* → HCO*", "times": "4", "rev-vdW-DF2": [0.52, 1.46, -2.2, 0.5, 2.4], "r²SCAN+rVV10": [0.6, 1.5, -2.7, 0.2, 2.1], "optB88-vdW": [0.49, 1.47, -2.3, 0.4, 2.4], "RPBE": [0.38, 1.47, -2.3, 0.5, 2.4], "bonds_at_the_saddle": "C–O 1.78 Å", "log10_prefactor": 13.4}, {"step": "HCO* → CO* + H*", "times": "4", "rev-vdW-DF2": [-1.26, 0.21, 11.3, 11.7, 11.9], "r²SCAN+rVV10": [-1.22, 0.16, 11.8, 12.1, 12.2], "optB88-vdW": [-1.21, 0.25, 10.9, 11.3, 11.6], "RPBE": [-1.31, 0.22, 11.2, 11.6, 11.8], "bonds_at_the_saddle": "C–H 1.17 Å", "log10_prefactor": 13.5}, {"step": "CO* + O* → CO2*", "times": "4", "rev-vdW-DF2": [1.13, 1.62, -3.8, -0.8, 1.4], "r²SCAN+rVV10": [1.22, 1.52, -2.7, 0.1, 2.1], "optB88-vdW": [1.07, 1.62, -3.7, -0.7, 1.4], "RPBE": [0.49, 1.59, -3.4, -0.5, 1.6], "bonds_at_the_saddle": "O–C 1.59 Å", "log10_prefactor": 13.5}, {"step": "CO2* → CO2(g)", "times": "4", "rev-vdW-DF2": [0.15, 0.15, 12.5, 12.6, 12.7], "r²SCAN+rVV10": [0.22, 0.22, 11.8, 12.0, 12.2], "optB88-vdW": [0.21, 0.21, 11.9, 12.1, 12.3], "RPBE": [-0.08, 0.0, 13.0, 13.1, 13.1], "log10_prefactor": 14.0}, {"step": "2 H* → H2*, with no saddle by assumption", "times": "4", "values": "as above"}, {"step": "H2* → H2(g)", "times": "4", "values": "as above"}]}]}, "competing_reactions": {"fastest_steps_of_each_reactant_and_ligand": {"Ni(Me-amd)2*": [{"step": "Ni(Me-amd)2* → Ni(CH3NC(CH3)NCH2)(Me-amd)* + H*", "values": "as above"}, {"step": "Ni(Me-amd)2* → Ni(Me-amd)* + Me-amd*", "rev-vdW-DF2": [0.27, 0.94, 5.5, 7.3, 8.5], "r²SCAN+rVV10": [0.03, 0.78, 7.2, 8.7, 9.7], "optB88-vdW": [0.16, 0.85, 6.5, 8.1, 9.2], "RPBE": [-0.67, 0.32, 12.1, 12.7, 13.1], "bonds_at_the_saddle": "Ni–N 2.97 Å", "log10_prefactor": 15.6}, {"step": "Ni(Me-amd)2* + O* → Ni(CH3NC(CH3)NCH2)(Me-amd)* + OH*", "rev-vdW-DF2": [0.0, 1.1, 2.9, 4.7, 6.0], "r²SCAN+rVV10": [-0.11, 1.01, 3.8, 5.5, 6.7], "optB88-vdW": [0.04, 1.13, 2.5, 4.4, 5.7], "RPBE": [0.13, 1.23, 1.5, 3.6, 5.0], "bonds_at_the_saddle": "C–H 1.63 Å, H–O 1.07 Å", "log10_prefactor": 14.4}, {"step": "Ni(Me-amd)2* → Ni(Me-amd)2(g)", "rev-vdW-DF2": [3.37, 3.37, -11.2, -5.0, -0.6], "r²SCAN+rVV10": [3.81, 3.81, -15.9, -8.9, -4.0], "optB88-vdW": [3.37, 3.37, -11.2, -5.0, -0.7], "RPBE": [-0.29, 0.0, 13.0, 13.1, 13.1], "log10_prefactor": 24.6}], "H2O2*": [{"step": "H2O2* → 2 OH*", "values": "as above"}, {"step": "Me-amd* + H2O2* → HMe-amd* + OH* + O*", "note": "No minimum was found for OOH*, whose pieces stand for it.", "rev-vdW-DF2": [-3.56, 0.07, 12.1, 12.0, 12.0], "r²SCAN+rVV10": [-3.93, 0.15, 11.2, 11.3, 11.4], "optB88-vdW": [-3.53, 0.03, 12.5, 12.4, 12.3], "RPBE": [-2.84, 0.14, 11.3, 11.4, 11.4], "bonds_at_the_saddle": "O–H 1.28 Å, N–H 1.22 Å", "log10_prefactor": 12.6}, {"step": "H2O2* → H2O2(g)", "rev-vdW-DF2": [0.56, 0.56, 9.8, 10.7, 11.3], "r²SCAN+rVV10": [0.72, 0.72, 8.1, 9.3, 10.1], "optB88-vdW": [0.6, 0.6, 9.4, 10.4, 11.0], "RPBE": [0.04, 0.04, 13.0, 13.1, 13.1], "log10_prefactor": 15.7}], "Me-amd*": [{"step": "Me-amd* + H2O2* → HMe-amd* + OH* + O*", "values": "as above"}, {"step": "Me-amd* → CH3NC(CH3)NCH2* + H*", "values": "as above"}, {"step": "Me-amd* + O* → CH3NC(CH3)NCH2* + OH*", "rev-vdW-DF2": [0.03, 1.16, 1.2, 3.1, 4.4], "r²SCAN+rVV10": [-0.07, 1.2, 0.9, 2.8, 4.1], "optB88-vdW": [0.07, 1.23, 0.5, 2.5, 3.9], "RPBE": [0.14, 1.5, -2.4, 0.1, 1.9], "bonds_at_the_saddle": "C–H 1.44 Å, H–O 1.17 Å", "log10_prefactor": 13.3}]}, "the_precursor_alone": {"about": "One dose and purge of the precursor on the clean face at 400 °C, in rev-vdW-DF2's simulation.", "gases_given_off_less_taken_up_per_nm2": {"H2(g)": 17, "HCN(g)": 9.5, "Ni(Me-amd)2(g)": -2.4, "C2H2(g)": 0.02}, "left_on_each_nm2": {"C2*": 4.7, "C*": 0.093}, "one_of_its_routes": "Ni(Me-amd)2(g) → Ni(s) + 4 HCN(g) + 7 H2(g) + 2 C2*", "steps": [{"step": "Ni(Me-amd)2(g) → Ni(Me-amd)2*", "values": "as above"}, {"step": "Ni(Me-amd)2* → Ni(CH3NC(CH3)NCH2)(Me-amd)* + H*", "values": "as above"}, {"step": "Ni(CH3NC(CH3)NCH2)(Me-amd)* → Ni(Me-amd)* + CH3NC(CH3)NCH2*", "values": "as above"}, {"step": "Ni(Me-amd)* → Ni* + Me-amd*", "rev-vdW-DF2": [0.19, 0.41, 8.8, 9.5, 10.0], "r²SCAN+rVV10": [0.18, 0.51, 7.7, 8.6, 9.3], "optB88-vdW": [0.21, 0.4, 8.9, 9.6, 10.1], "RPBE": [0.19, 0.33, 9.6, 10.2, 10.6], "bonds_at_the_saddle": "Ni–N 3.47 Å", "log10_prefactor": 13.1}, {"step": "Me-amd* → CH3NC(CH3)NCH2* + H*", "values": "as above"}, {"step": "CH3NC(CH3)NCH2* → CH3NC(CH3)NCH* + H*", "times": "2", "values": "as above"}, {"step": "CH3NC(CH3)NCH* → CH3NC(CH3)NC* + H*", "times": "2", "values": "as above"}, {"step": "CH3NC(CH3)NC* → CH2NC(CH3)NC* + H*", "times": "2", "values": "as above"}, {"step": "CH2NC(CH3)NC* → CHNC(CH3)NC* + H*", "times": "2", "values": "as above"}, {"step": "CHNC(CH3)NC* → CNC(CH3)NC* + H*", "times": "2", "values": "as above"}, {"step": "CNC(CH3)NC* → CNC(CH2)NC* + H*", "times": "2", "rev-vdW-DF2": [0.64, 1.73, -4.0, -1.2, 0.9], "r²SCAN+rVV10": [0.63, 1.79, -4.7, -1.7, 0.4], "optB88-vdW": [0.65, 1.74, -4.2, -1.3, 0.8], "RPBE": [0.76, 2.08, -7.8, -4.3, -1.8], "bonds_at_the_saddle": "C–H 1.83 Å", "log10_prefactor": 14.0}, {"step": "CNC(CH2)NC* → CH2CNC* + CN*", "times": "2", "values": "as above"}, {"step": "CH2CNC* → CH2C* + CN*", "times": "2", "values": "as above"}, {"step": "CH2C* → CHC* + H*", "times": "2", "values": "as above"}, {"step": "CHC* → C2* + H*", "times": "2", "values": "as above"}, {"step": "CN* + H* → HCN*", "times": "4", "values": "as above"}, {"step": "HCN* → HCN(g)", "times": "4", "values": "as above"}, {"step": "2 H* → H2*, with no saddle by assumption", "times": "7", "values": "as above"}, {"step": "H2* → H2(g)", "times": "7", "values": "as above"}, {"step": "Ni* → Ni(s)", "reaction_energy_eV": {"rev-vdW-DF2": -1.17, "r²SCAN+rVV10": -1.26, "optB88-vdW": -1.11, "RPBE": -1.05}}]}, "by_thermodynamics": {"about": "Each reactant's most favourable overall reaction by itself or with the film, whatever its rate, among the calculated solids and this network's gases, by rev-vdW-DF2's free energy at 300 °C.", "Ni(Me-amd)2": {"reaction": "Ni(Me-amd)2(g) → Ni(s) + 7/2 C(s) + 2 N2(g) + 9/2 CH4(g)", "electronic energy, and free energy at 200, 300 and 400 °C with each gas at 1 bar, in eV": {"rev-vdW-DF2": [-3.62, -7.42, -8.11, -8.79], "r²SCAN+rVV10": [-3.66, -7.45, -8.15, -8.83], "optB88-vdW": [-3.75, -7.54, -8.24, -8.92], "RPBE": [-4.39, -8.19, -8.88, -9.56]}, "agreement": "The functionals agree on the sign at 300 °C, where they differ by up to 0.77 eV, or 9% of its mean size."}, "H2O2": {"reaction": "Ni(s) + H2O2(g) → NiO(s) + H2O(g)", "electronic energy, and free energy at 200, 300 and 400 °C with each gas at 1 bar, in eV": {"rev-vdW-DF2": [-2.51, -2.45, -2.43, -2.41], "r²SCAN+rVV10": [-3.66, -3.59, -3.57, -3.55], "optB88-vdW": [-2.71, -2.64, -2.62, -2.61], "RPBE": [-2.17, -2.1, -2.08, -2.07]}, "agreement": "The functionals agree on the sign at 300 °C, where they differ by up to 1.49 eV, or 56% of its mean size."}}, "decomposition_in_the_gas": {"method": "Single points in Gaussian bases in our DFT code, on PBE0-D3(BJ) structures, for the single steps that a search with the learned potential OrbMol-v2 found likeliest. Saddles have transition-state theory's rates, and bonds that break without one a ceiling, from rejoining at every collision. The rates are for 10 Pa of the vapour in 100 Pa of N2, and are forward ones alone, so less is lost where the products rejoin. Surfaces, chains and routes of several steps aren't counted, and can be far faster. Against 5 measured rates of silanes' and aluminium alkyls' eliminations at high pressure, the rates were off by a mean factor of 18.1 in ωB97M-V, 19.8 in PBE0-D3(BJ) and 86.0 in r²SCAN-D4. As free-energy barriers, in ωB97M-V, 8 differences between them of over 0.2 eV (0.68 on average) were 29% off, and 100% had the right sign. So ωB97M-V missed our pass mark (tenfold, with differences under 50% off and 85% right in sign). No transition metal's rate was checked, nor the slowing at low pressure. These rates aren't in the simulation.", "Ni(Me-amd)2": {"fastest_at_400_°C": "Ni(Me-amd)2 → NiH(Me-amd) + CH3NC(CH3)NCH2", "doubts": ["Some of these results are doubtful; see the notes after them."], "log10 of a ceiling on the calculated channels' forward rate per second at 200, 300 and 400 °C": {"ωB97M-V": [-7.4, -2.3, 1.3], "PBE0-D3(BJ)": [-8.8, -3.4, 0.4], "r²SCAN-D4": [-7.5, -3.5, -0.3], "ωB97M(2)": [-10.5, -4.7, -1.8], "CCSD(T)": [-9.3, -5.1, -1.8]}, "notes_on_the_results": {"doubts": ["The fastest channel, Ni(Me-amd)2 → NiH(Me-amd) + CH3NC(CH3)NCH2, needs a change of spin, so its real rate may be lower by many powers of ten.", "ωB97M-V's energy of Ni(Me-amd)2 → NiH(Me-amd) + CH3NC(CH3)NCH2 is 43 kJ/mol below CCSD(T)'s 326 (both electronic), so the main value is unsure.", "The energy of Ni(Me-amd)2 → NiH(Me-amd) + CH3NC(CH3)NCH2 by ωB97M(2) lies 43 kJ/mol outside the other functionals' 283 to 305 (all electronic). Either side may be wrong."]}}, "H2O2": {"fastest_at_400_°C": "H2O2 → 2 OH", "doubts": ["The total lacks H2O2 → H2 + O2, which has no rate but may be faster."], "log10 of a ceiling on the calculated channels' forward rate per second at 200, 300 and 400 °C": {"ωB97M-V": [-11.9, -8.1, -5.5], "PBE0-D3(BJ)": [-11.1, -7.5, -4.9], "r²SCAN-D4": [-10.5, -7.0, -4.5], "ωB97M(2)": [-12.1, -8.3, -5.6], "CCSD(T)": [-11.5, -7.8, -5.2]}}}}, "simulated_growth": {"about": "Simulated every 25 °C. Growth is the metal's atoms a nm² in the last cycle, and counts from 0.15. It's unlimited, as in chemical vapour deposition, if it's over 30 or if a dose of the precursor by itself still deposits over a quarter as much after 200 to 1,900 s of it, on the shared steps, which lack any traps or routes that this cycle's add. That deposit may then still be changing, by tenfold or more. What one reactant deposits otherwise is named at about that share, and etching is a net loss of the metal. Such rates assume an endless supply of gas. Self-limited growth needn't be saturated, since the cycle may clear the residues that stop a reactant by itself. A window is where growth is self-limited, the metal's share of the deposit is within 9 at.% of the film's, the precursor doesn't go on depositing with its residues, and no foreign solid is named. One is named only if it's favoured at the end of every dose (in unlimited growth, of the precursor's), among the elements and the incomplete set of compounds, nearly all binary, that were calculated. The face also has to hold over one atom a nm² of each of its foreign elements, even if only in whole ligands, so a solid may be favoured within a window too. Of several, the one that gains most for each of its atoms is named, though another may be more stable. All four functionals put every checked deposition from a halide, a carbonyl or RuO4 too far uphill, by about half of its enthalpy's mean size, so a lack of growth, or etching, may be false even where they agree.", "doubt": "With no Hubbard U, rev-vdW-DF2 forms NiO from its elements with a static energy of -1.50 eV, 40% less in size than r²SCAN+rVV10's -2.51, so it may miss an oxide. The precursor's carbon has no sink in the model's main runs, so any that stays shuts the face, and limits the growth by assumption. A lack of deposition by the precursor alone, or a window's upper end, is therefore no sign that it's stable. In the other limit, if its carbon can also become graphite with no barrier, which may be too easy, the precursor alone first goes on depositing at 300 °C in rev-vdW-DF2. Only bare C atoms and chains become graphite, so any other fragments can jam the face, and delay that by over 100 K. Whether rev-vdW-DF2 has a window rests on which adsorbates are assumed to crowd each other.", "rev-vdW-DF2": {"outcomes": {"50 to 125 °C": "no growth of Ni, with solid C favoured", "150 to 275 °C": "self-limited growth, with solid C favoured", "300 to 650 °C": "self-limited growth"}, "°C": [100, 150, 200, 250, 300, 350, 400], "Ni in a cycle": [0, 0.3, 1.7, 2.3, 2.4, 3.1, 4.2], "Ni from the precursor alone, with no sink for its carbon": [0, 0, 0, 0, 0, 0, 0], "Ni from the precursor alone, if its residues can form solids, and its carbon graphite, with no barrier": [0, 0, 0, 0.014, 0.46, 2.5, 13], "C left in broken ligands by its first dose": [12, 12, 12, 12, 11, 7.5, 9.5], "at_125_°C_where_the_cycles_give_no_growth": {"left_on_each_nm2": {"O*": 7.5, "CH3C(O)NC*": 3.7, "CHC*": 0.54, "C2H2*": 0.5}, "most_limiting_step": "H2O2* → 2 OH*, in the dose and purge of H2O2. Its barrier on the bare face is 0.05 eV. Made ten times faster both ways, it raises the growth a few cycles later from 0.056 to 0.11, the most of 32 tried that pile up no residue. Over the last 20 of 200 more cycles the mean growth is 0.11 with that haste, and 0.056 without."}}, "r²SCAN+rVV10": {"outcomes": {"50 to 100 °C": "no growth of Ni, with solid C favoured", "125 to 150 °C": "no growth of Ni, with solid NiO favoured", "175 to 200 °C": "no growth of Ni, with solid C favoured", "225 to 275 °C": "self-limited growth, with solid C favoured", "300 to 650 °C": "self-limited growth"}, "°C": [100, 150, 200, 250, 300, 350, 400], "Ni in a cycle": [0, 0, 0, 2.1, 2.7, 3.9, 4.1], "Ni from the precursor alone, with no sink for its carbon": [0, 0, 0, 0, 0, 0, 0], "Ni from the precursor alone, if its residues can form solids, and its carbon graphite, with no barrier": [0, 0, 0, 0.0083, 0.18, 1.8, 8.4], "C left in broken ligands by its first dose": [15, 15, 15, 14, 12, 9.0, 9.4], "at_200_°C_where_the_cycles_give_no_growth": {"left_on_each_nm2": {"O*": 8.6, "CN*": 6.4}}}, "optB88-vdW": {"outcomes": {"50 to 125 °C": "no growth of Ni, with solid C favoured", "150 to 250 °C": "self-limited growth, with solid C favoured", "275 to 650 °C": "self-limited growth"}, "°C": [100, 150, 200, 250, 300, 350, 400], "Ni in a cycle": [0.0058, 0.34, 1.9, 2.7, 2.7, 3.1, 4.6], "Ni from the precursor alone, with no sink for its carbon": [0, 0, 0, 0, 0.017, 0, 0], "Ni from the precursor alone, if its residues can form solids, and its carbon graphite, with no barrier": [0, 0, 0, 0.0057, 0.35, 2.0, 8.5], "still_changing_in_the_last_cycle": "100 °C", "C left in broken ligands by its first dose": [12, 12, 12, 12, 11, 7.1, 9.4], "at_125_°C_where_the_cycles_give_no_growth": {"left_on_each_nm2": {"O*": 8.6, "CH3C(O)NC*": 4.6, "CN*": 0.81}, "most_limiting_step": "CN* + H* → HCN*, in the dose and purge of Ni(Me-amd)2. Its barrier on the bare face is 1.02 eV. Made ten times faster both ways, it raises the growth a few cycles later from 0.019 to 0.079, the most of 41 tried that pile up no residue. Over the last 20 of 200 more cycles the mean growth is 0.11 with that haste, and 0.019 without."}}, "RPBE": {"outcomes": {"50 to 650 °C": "no growth of Ni"}, "°C": [100, 150, 200, 250, 300, 350, 400], "Ni in a cycle": [0, 0, 0, 0, 0, 0, 0], "Ni from the precursor alone, with no sink for its carbon": [0, 0, 0, 0, 0, 0, 0], "Ni from the precursor alone, if its residues can form solids, and its carbon graphite, with no barrier": [0, 0, 0, 0, 0, 0, 0], "C left in broken ligands by its first dose": [0, 0, 0, 0, 0, 0, 0], "at_400_°C_where_the_cycles_give_no_growth": {"left_on_each_nm2": {"O*": 5.5}}}, "rev-vdW-DF2, if every adsorbate crowds every other": {"50 to 275 °C": "no growth of Ni, with solid C favoured", "300 to 400 °C": "no growth of Ni, with solid NiO favoured", "425 to 650 °C": "no growth of Ni"}}, "one_simulated_cycle": {"about": "Cycle 4 of rev-vdW-DF2's simulation at 350 °C, on each nm². Only the largest amounts are given.", "doses": [{"dose": "Ni(Me-amd)2", "gases_given_off_less_taken_up": {"H2(g)": 20, "HCN(g)": 12, "CO(g)": 4.7, "Ni(Me-amd)2(g)": -3.1, "H2O(g)": 1.4, "CO2(g)": 0.86, "CH2CO(g)": 0.27}, "left_after_its_purge": {"C2*": 3.0, "O*": 1.4, "C*": 0.12, "CHC*": 0.086}}, {"dose": "H2O2", "gases_given_off_less_taken_up": {"H2O2(g)": -13, "H2(g)": 7.6, "CO2(g)": 6.3, "H2O(g)": 5.7, "CO(g)": 0.12, "O2(g)": 0.021, "HCN(g)": 0.0062}, "left_after_its_purge": {"O*": 9.4}}]}, "simulated_window_up_to_400_°C": {"rev-vdW-DF2": "300 to 400 °C", "r²SCAN+rVV10": "300 to 400 °C", "optB88-vdW": "275 to 400 °C", "RPBE": "none", "agreement": "The functionals disagree on whether there is one.", "rev-vdW-DF2, if every adsorbate crowds every other": "none", "what the precursor's own deposition leaves of each window if its carbon can also become graphite with no barrier": {"rev-vdW-DF2": "300 °C", "r²SCAN+rVV10": "300 to 325 °C", "optB88-vdW": "275 to 300 °C"}, "caveat": "Within rev-vdW-DF2's window, a long dose of the precursor by itself favours solid C. It might go on decomposing on that solid, which the model can't show, so a real window may end far lower.", "solids_within_a_cycle": "At 350 °C rev-vdW-DF2 favours solid C after Ni(Me-amd)2, by 0.98 eV an atom; and NiO after H2O2, by 0.11 eV an atom. The model keeps such atoms on top, for another dose to remove, so a real film may be less pure, or that solid.", "self-limited growth, without the window's other conditions": {"rev-vdW-DF2": "150 to 400 °C", "r²SCAN+rVV10": "225 to 400 °C", "optB88-vdW": "150 to 400 °C", "RPBE": "none"}}}